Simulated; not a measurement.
{"material": "Si₀.₅₃₁₂₅Ge₀.₄₀₆₂₅Sn₀.₀₆₂₅/Si on Si(001)", "family": "junctions of silicon, germanium and tin", "design": {"substrate": "Si", "face": "001", "first": "Si0.53125Ge0.40625Sn0.0625", "second": "Si"}, "junction": "Si₀.₅₃₁₂₅Ge₀.₄₀₆₂₅Sn₀.₀₆₂₅/Si on Si(001)", "substrate": "Si", "face": "001", "method": "VASP. Each layer is strained to the substrate's lattice and relaxed in r²SCAN+rVV10. Its band edges are HSE06's, plus the shift that spin–orbit coupling gives the valence edge in r²SCAN. A superlattice of the two, relaxed in r²SCAN, lines them up. An alloy's conduction edge is the centre of its lowest unfolded valley. Its valence edge comes from the centre of its cell's three top levels, split again by the standard three-band formula, with its parents' calculated splitting under this strain and the cell's own strength of spin–orbit coupling.", "check_against_measurements": {"summary": "Against 19 measured junctions on (001), the barrier for holes missed by 0.10 eV on average, which passed narrowly. Most were measured by only one laboratory each, 17 have pure silicon as one side, and only three differ in tin, by up to 10%. The four barriers for electrons all join silicon to alloys with at most 35% germanium, so those in germanium-rich or tin alloys are unchecked, as are junctions of germanium with its tin alloys, the (110) face and the gaps.", "properties": {"barrier for holes": {"bar": "met", "least_change_taken_as_resolved": "0.2 eV"}, "barrier for electrons": {"bar": "missed, with only four measured junctions against the six needed, though those were 0.05 eV off on average", "least_change_taken_as_resolved": "0.2 eV"}}}, "limits": "The atoms are at rest and the interfaces abrupt. Each layer is taken as coherent and uniform, whether or not it could be grown so. This method's gaps are mostly too small, by up to about 0.3 eV in cubic III–V compounds, 0.5 in cubic II–VI ones and 0.9 in ZnO, so it can close a narrow gap that is really open. Against the centre of the top levels in cells of 256 atoms, in r²SCAN without spin–orbit coupling, an alloy's valence edge was mostly within 0.04 eV, but up to 0.12 too low in alloys of very unlike anions, whose highest, partly localised level lay up to 0.18 above it. The small cell also mixes the valleys, so the conduction edge can lie 0.3 eV above the cell's lowest level, and is then uncertain by about 0.1.", "definition": "A barrier is the step in energy that a carrier meets in passing from the first layer into the second, as the mean of the superlattice's two interfaces. For electrons it is the second layer's conduction edge less the first's, and for holes the first layer's valence edge less the second's.", "barriers_eV": {"HSE06": {"electrons": -0.127, "holes": 0.574}, "HSE06 with spin–orbit coupling": {"electrons": -0.127, "holes": 0.631}}, "alignment_as_calculated": "of type II, with electrons in the second layer and holes in the first, whose edges lie 0.49 eV apart, though its smaller barrier is near enough to zero for the method's error to change the type", "first_layer": {"material": "Si0.53125Ge0.40625Sn0.0625", "cell": "one special quasirandom structure of 32 atoms", "unstrained_a_by_Vegards_law_A": 5.589, "mean_strain_in_plane_percent": -2.81, "strain_along_growth_axis_percent": 1.84, "mean_tensile_stress_in_plane_GPa": -4.7, "mean_bond_lengths_A": {"Ge–Ge": 2.421, "Ge–Sn": 2.548, "Si–Ge": 2.378, "Si–Si": 2.335, "Si–Sn": 2.515}, "band_gap_eV": {"HSE06": 0.691, "HSE06 with spin–orbit coupling": 0.619}, "HSE06_valleys_above_conduction_edge_eV": {"Δ": [0.0, 0.0, 0.37], "X": [0.15, 0.15, 0.45], "L": [0.62, 0.65, 0.64, 0.63], "Γ": [1.85]}, "splitting_of_top_two_valence_bands_from_its_parents_under_this_strain_eV": 0.116, "small_cells_own_highest_level_above_the_valence_edge_eV": 0.039, "structure_before_relaxing": {"cell_A": [[7.682, 0.0, 0.0], [0.0, 7.682, 0.0], [0.0, 0.0, 11.481]], "symbols": ["Ge", "Si", "Si", "Si", "Si", "Si", "Si", "Ge", "Ge", "Sn", "Ge", "Si", "Sn", "Ge", "Si", "Si", "Si", "Si", "Ge", "Ge", "Si", "Si", "Si", "Ge", "Ge", "Ge", "Ge", "Si", "Si", "Si", "Ge", "Ge"], "positions_A": [[0.0, 0.0, 0.718], [1.92, 0.0, 2.153], [1.92, 1.92, 3.588], [0.0, 1.92, 5.023], [0.0, 0.0, 6.458], [1.92, 0.0, 7.893], [1.92, 1.92, 9.329], [0.0, 1.92, 10.764], [0.0, 3.841, 0.718], [1.92, 3.841, 2.153], [1.92, 5.762, 3.588], [0.0, 5.762, 5.023], [0.0, 3.841, 6.458], [1.92, 3.841, 7.893], [1.92, 5.762, 9.329], [0.0, 5.762, 10.764], [3.841, 0.0, 0.718], [5.762, 0.0, 2.153], [5.762, 1.92, 3.588], [3.841, 1.92, 5.023], [3.841, 0.0, 6.458], [5.762, 0.0, 7.893], [5.762, 1.92, 9.329], [3.841, 1.92, 10.764], [3.841, 3.841, 0.718], [5.762, 3.841, 2.153], [5.762, 5.762, 3.588], [3.841, 5.762, 5.023], [3.841, 3.841, 6.458], [5.762, 3.841, 7.893], [5.762, 5.762, 9.329], [3.841, 5.762, 10.764]]}, "structure_after_relaxing": {"cell_A": [[7.682, 0.0, 0.0], [0.0, 7.682, 0.0], [0.0, 0.0, 11.383]], "symbols": ["Ge", "Si", "Si", "Si", "Si", "Si", "Si", "Ge", "Ge", "Sn", "Ge", "Si", "Sn", "Ge", "Si", "Si", "Si", "Si", "Ge", "Ge", "Si", "Si", "Si", "Ge", "Ge", "Ge", "Ge", "Si", "Si", "Si", "Ge", "Ge"], "positions_A": [[0.006, -0.021, 0.728], [1.961, 0.019, 2.134], [1.923, 1.783, 3.633], [0.008, 1.77, 4.927], [-0.011, 0.004, 6.43], [1.915, -0.006, 7.81], [1.94, 1.868, 9.23], [-0.017, 1.889, 10.588], [-0.072, 3.868, 0.583], [1.908, 3.824, 2.177], [1.952, 5.898, 3.663], [-0.019, 5.901, 4.954], [-0.014, 3.828, 6.379], [2.024, 3.851, 7.928], [1.911, 5.818, 9.258], [0.008, 5.798, 10.618], [3.838, 0.006, 0.751], [5.727, -0.008, 2.098], [5.766, 1.87, 3.538], [3.836, 1.896, 5.043], [3.85, -0.022, 6.461], [5.765, 0.024, 7.786], [5.737, 1.879, 9.194], [3.855, 1.84, 10.636], [3.908, 3.832, 0.613], [5.768, 3.85, 2.127], [5.736, 5.813, 3.568], [3.865, 5.784, 5.069], [3.858, 3.861, 6.428], [5.657, 3.823, 7.899], [5.767, 5.81, 9.218], [3.827, 5.836, 10.664]]}}, "second_layer": {"material": "Si", "cell": "four atoms", "unstrained_a_by_Vegards_law_A": 5.432, "mean_strain_in_plane_percent": 0.0, "strain_along_growth_axis_percent": 0.0, "mean_tensile_stress_in_plane_GPa": 0.0, "mean_bond_lengths_A": {"Si–Si": 2.352}, "band_gap_eV": {"HSE06": 1.138, "HSE06 with spin–orbit coupling": 1.123}, "HSE06_valleys_above_conduction_edge_eV": {"Δ": [-0.0, -0.0, 0.0], "X": [0.15, 0.15, 0.15], "L": [1.1, 1.1, 1.1, 1.1], "Γ": [2.18]}, "r2SCAN_splitting_of_top_two_valence_bands_eV": 0.0, "structure_before_relaxing": {"cell_A": [[3.841, 0.0, 0.0], [0.0, 3.841, 0.0], [0.0, 0.0, 5.432]], "symbols": ["Si", "Si", "Si", "Si"], "positions_A": [[0.0, 0.0, 0.679], [1.92, 0.0, 2.037], [1.92, 1.92, 3.395], [0.0, 1.92, 4.753]]}, "structure_after_relaxing": {"cell_A": [[3.841, 0.0, 0.0], [0.0, 3.841, 0.0], [0.0, 0.0, 5.432]], "symbols": ["Si", "Si", "Si", "Si"], "positions_A": [[0.0, 0.0, 0.679], [1.92, 0.0, 2.037], [1.92, 1.92, 3.395], [0.0, 1.92, 4.753]]}}, "superlattice_before_relaxing": {"cell_A": [[7.682, 0.0, 0.0], [0.0, 7.682, 0.0], [0.0, 0.0, 33.371]], "symbols": ["Ge", "Si", "Si", "Si", "Si", "Si", "Si", "Ge", "Ge", "Sn", "Ge", "Si", "Sn", "Ge", "Si", "Si", "Si", "Si", "Ge", "Ge", "Si", "Si", "Si", "Ge", "Ge", "Ge", "Ge", "Si", "Si", "Si", "Ge", "Ge", "Ge", "Si", "Si", "Si", "Ge", "Sn", "Ge", "Si", "Si", "Si", "Ge", "Ge", "Ge", "Ge", "Ge", "Si", "Si", "Si", "Si", "Si", "Si", "Si", "Si", "Si", "Si", "Si", "Si", "Si", "Si", "Si", "Si", "Si", "Si", "Si", "Si", "Si", "Si", "Si", "Si", "Si", "Si", "Si", "Si", "Si", "Si", "Si", "Si", "Si", "Si", "Si", "Si", "Si", "Si", "Si", "Si", "Si", "Si", "Si", "Si", "Si", "Si", "Si", "Si", "Si"], "positions_A": [[0.006, 7.661, 0.728], [1.961, 0.019, 2.134], [1.923, 1.783, 3.633], [0.008, 1.77, 4.927], [7.671, 0.004, 6.43], [1.915, 7.676, 7.81], [1.94, 1.868, 9.23], [7.665, 1.889, 10.588], [7.61, 3.868, 0.583], [1.908, 3.824, 2.177], [1.952, 5.898, 3.663], [7.663, 5.901, 4.954], [7.668, 3.828, 6.379], [2.024, 3.851, 7.928], [1.911, 5.818, 9.258], [0.008, 5.798, 10.618], [3.838, 0.006, 0.751], [5.727, 7.674, 2.098], [5.766, 1.87, 3.538], [3.836, 1.896, 5.043], [3.85, 7.66, 6.461], [5.765, 0.024, 7.786], [5.737, 1.879, 9.194], [3.855, 1.84, 10.636], [3.908, 3.832, 0.613], [5.768, 3.85, 2.127], [5.736, 5.813, 3.568], [3.865, 5.784, 5.069], [3.858, 3.861, 6.428], [5.657, 3.823, 7.899], [5.767, 5.81, 9.218], [3.827, 5.836, 10.664], [0.006, 7.661, 12.111], [1.961, 0.019, 13.518], [1.923, 1.783, 15.016], [0.008, 1.77, 16.31], [7.61, 3.868, 11.966], [1.908, 3.824, 13.56], [1.952, 5.898, 15.046], [7.663, 5.901, 16.338], [3.838, 0.006, 12.134], [5.727, 7.674, 13.481], [5.766, 1.87, 14.922], [3.836, 1.896, 16.427], [3.908, 3.832, 11.996], [5.768, 3.85, 13.51], [5.736, 5.813, 14.951], [3.865, 5.784, 16.452], [0.0, 0.0, 17.754], [1.92, 0.0, 19.112], [1.92, 1.92, 20.47], [0.0, 1.92, 21.828], [0.0, 0.0, 23.186], [1.92, 0.0, 24.544], [1.92, 1.92, 25.902], [0.0, 1.92, 27.26], [0.0, 0.0, 28.618], [1.92, 0.0, 29.976], [1.92, 1.92, 31.334], [0.0, 1.92, 32.692], [0.0, 3.841, 17.754], [1.92, 3.841, 19.112], [1.92, 5.762, 20.47], [0.0, 5.762, 21.828], [0.0, 3.841, 23.186], [1.92, 3.841, 24.544], [1.92, 5.762, 25.902], [0.0, 5.762, 27.26], [0.0, 3.841, 28.618], [1.92, 3.841, 29.976], [1.92, 5.762, 31.334], [0.0, 5.762, 32.692], [3.841, 0.0, 17.754], [5.762, 0.0, 19.112], [5.762, 1.92, 20.47], [3.841, 1.92, 21.828], [3.841, 0.0, 23.186], [5.762, 0.0, 24.544], [5.762, 1.92, 25.902], [3.841, 1.92, 27.26], [3.841, 0.0, 28.618], [5.762, 0.0, 29.976], [5.762, 1.92, 31.334], [3.841, 1.92, 32.692], [3.841, 3.841, 17.754], [5.762, 3.841, 19.112], [5.762, 5.762, 20.47], [3.841, 5.762, 21.828], [3.841, 3.841, 23.186], [5.762, 3.841, 24.544], [5.762, 5.762, 25.902], [3.841, 5.762, 27.26], [3.841, 3.841, 28.618], [5.762, 3.841, 29.976], [5.762, 5.762, 31.334], [3.841, 5.762, 32.692]]}, "superlattice_after_relaxing": {"cell_A": [[7.682, 0.0, 0.0], [0.0, 7.682, 0.0], [0.0, 0.0, 33.371]], "symbols": ["Ge", "Si", "Si", "Si", "Si", "Si", "Si", "Ge", "Ge", "Sn", "Ge", "Si", "Sn", "Ge", "Si", "Si", "Si", "Si", "Ge", "Ge", "Si", "Si", "Si", "Ge", "Ge", "Ge", "Ge", "Si", "Si", "Si", "Ge", "Ge", "Ge", "Si", "Si", "Si", "Ge", "Sn", "Ge", "Si", "Si", "Si", "Ge", "Ge", "Ge", "Ge", "Ge", "Si", "Si", "Si", "Si", "Si", "Si", "Si", "Si", "Si", "Si", "Si", "Si", "Si", "Si", "Si", "Si", "Si", "Si", "Si", "Si", "Si", "Si", "Si", "Si", "Si", "Si", "Si", "Si", "Si", "Si", "Si", "Si", "Si", "Si", "Si", "Si", "Si", "Si", "Si", "Si", "Si", "Si", "Si", "Si", "Si", "Si", "Si", "Si", "Si"], "positions_A": [[0.008, 7.681, 0.762], [1.98, 0.017, 2.137], [1.933, 1.779, 3.639], [0.012, 1.764, 4.928], [7.672, 0.006, 6.438], [1.915, 7.676, 7.817], [1.945, 1.862, 9.239], [7.665, 1.885, 10.586], [7.6, 3.848, 0.617], [1.91, 3.828, 2.195], [1.956, 5.905, 3.675], [7.663, 5.906, 4.962], [7.67, 3.826, 6.385], [2.027, 3.852, 7.942], [1.916, 5.825, 9.269], [0.01, 5.8, 10.617], [3.838, 0.003, 0.706], [5.709, 7.678, 2.1], [5.756, 1.863, 3.555], [3.834, 1.897, 5.064], [3.85, 7.66, 6.474], [5.765, 0.024, 7.793], [5.731, 1.875, 9.204], [3.854, 1.824, 10.658], [3.915, 3.841, 0.629], [5.763, 3.848, 2.16], [5.732, 5.821, 3.58], [3.865, 5.786, 5.083], [3.858, 3.864, 6.442], [5.656, 3.822, 7.911], [5.764, 5.814, 9.228], [3.826, 5.851, 10.688], [0.004, 7.66, 12.108], [1.924, 0.02, 13.551], [1.889, 1.798, 15.035], [0.0, 1.888, 16.388], [7.615, 3.867, 11.954], [1.906, 3.819, 13.554], [1.922, 5.879, 15.055], [7.662, 5.785, 16.404], [3.838, 0.007, 12.192], [5.758, 7.673, 13.517], [5.798, 1.896, 14.926], [3.842, 1.893, 16.377], [3.905, 3.83, 11.993], [5.771, 3.85, 13.49], [5.763, 5.785, 14.959], [3.864, 5.783, 16.405], [-0.026, -0.002, 17.778], [1.917, -0.006, 19.11], [1.921, 1.922, 20.457], [0.004, 1.925, 21.822], [0.001, 0.001, 23.177], [1.922, 0.0, 24.534], [1.921, 1.925, 25.888], [0.003, 1.927, 27.246], [0.009, 0.0, 28.587], [1.92, 0.002, 29.956], [1.92, 1.913, 31.329], [-0.015, 1.89, 32.665], [0.003, 3.835, 17.718], [1.917, 3.843, 19.094], [1.916, 5.756, 20.465], [0.002, 5.756, 21.829], [0.003, 3.839, 23.184], [1.921, 3.841, 24.534], [1.921, 5.758, 25.888], [0.003, 5.756, 27.245], [0.0, 3.842, 28.615], [1.921, 3.841, 29.976], [1.922, 5.772, 31.324], [-0.011, 5.799, 32.658], [3.866, -0.022, 17.793], [5.764, -0.0, 19.154], [5.762, 1.933, 20.475], [3.837, 1.926, 21.822], [3.841, -0.001, 23.173], [5.761, 0.001, 24.534], [5.761, 1.923, 25.892], [3.839, 1.927, 27.246], [3.832, 0.001, 28.587], [5.761, 0.001, 29.916], [5.762, 1.889, 31.297], [3.857, 1.881, 32.665], [3.84, 3.857, 17.741], [5.767, 3.838, 19.091], [5.767, 5.746, 20.474], [3.839, 5.754, 21.82], [3.838, 3.841, 23.181], [5.761, 3.84, 24.534], [5.761, 5.76, 25.891], [3.838, 5.757, 27.246], [3.842, 3.842, 28.614], [5.761, 3.843, 29.978], [5.76, 5.797, 31.3], [3.852, 5.805, 32.669]]}, "run_times": ["r²SCAN+rVV10 relaxation of a strained layer in VASP, 2 runs (4 to 32 atoms): 43 to 833 s each on 16 vCPUs (AMD EPYC).", "r²SCAN and HSE06 levels of a strained layer in VASP, 2 runs (4 to 32 atoms): 32 to 1,201 s each on 16 vCPUs (AMD EPYC, Intel Xeon).", "r²SCAN levels of a strained layer, without and with spin–orbit coupling, in VASP, 2 runs (4 to 32 atoms): 29 to 641 s each on 16 vCPUs (AMD EPYC, Intel Xeon).", "r²SCAN relaxation of the superlattice in VASP (96 atoms): 1,200 s on 60 vCPUs (AMD EPYC)."]}